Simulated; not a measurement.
{"formula": "Ni12AlSn3", "space_group": "P4/mmm", "property": "relaxed structure and formation energy", "method": {"name": "r²SCAN", "program": "dft", "known_error": "On magnetic metals in our tests, it missed measured formation enthalpies by 0.08 eV per atom and volumes by 2% on average. Its competing phases and elements may have used any of our builds. Put on one zero, their energies agreed within 0.13 meV per atom in nine of ten, but about one magnetic run in fifty ended in another state."}, "notes": ["A learned potential took the relaxation's first steps, and DFT finished it. No distortion of lower symmetry was looked for, except any that an order of spins or orbitals brings, so the crystal may be unstable against one.", "The values with spin–orbit coupling rest on a further run, with no atom moved and the spins started along c. All the others leave it out.", "The hull is built from a list of measured and predicted phases of these elements, in the same method. Most of those were relaxed by a learned potential and then loosely by DFT, which in a few left the potential's cell as it was.", "In our tests the cohesive energies of 22 transition metals missed by 0.4 eV per atom on average, and a compound carries its elements' errors in proportion.", "The states at the Fermi level are averaged over about 0.1 eV.", "A label such as Ni1 counts that element's sites, in the structure's order.", "The formation energy is relative to ferromagnetic fcc Ni, fcc Al and grey Sn.", "Our list of phases has no other structure of this formula, so none was compared.", "r²SCAN puts grey tin, the reference for Sn, about 0.1 eV per atom too far below white tin, the metal (against the real difference in Mehl et al., arXiv:2010.07168). So a metal's formation energy can be about 0.1 eV too high for each Sn atom, as our fit to measured intermetallics also finds, with a wide scatter. That changes its energy above the hull only where elemental Sn is a competing phase."], "caution": "Some of these results are doubtful; see the notes after them.", "structure": {"cell": {"a": 3.659, "c": 14.531}, "sites": [["Ni", "1a", 0, 0, 0], ["Ni", "1b", 0, 0, 0.5], ["Ni", "2g", 0, 0, 0.2447], ["Ni", "4i", 0, 0.5, 0.115], ["Ni", "4i", 0, 0.5, 0.372], ["Al", "1c", 0.5, 0.5, 0], ["Sn", "1d", 0.5, 0.5, 0.5], ["Sn", "2h", 0.5, 0.5, 0.2438]], "relaxed_in": "r²SCAN", "before_relaxation": {"source": "a calculated one from the Alexandria database", "space_group": "P4/mmm", "cell": {"a": 3.707, "c": 14.663}, "sites": [["Ni", "1a", 0, 0, 0], ["Ni", "1b", 0, 0, 0.5], ["Ni", "2g", 0, 0, 0.2446], ["Ni", "4i", 0, 0.5, 0.1149], ["Ni", "4i", 0, 0.5, 0.3718], ["Al", "1c", 0.5, 0.5, 0], ["Sn", "1d", 0.5, 0.5, 0.5], ["Sn", "2h", 0.5, 0.5, 0.243]]}}, "values": {"formation_energy_eV_per_atom": -0.197, "energy_above_hull_meV_per_atom": 10, "cohesive_energy_eV_per_atom": 4.52, "band_gap_eV": 0.0, "states_at_fermi_level_per_eV_per_atom": 0.51, "unenhanced_sommerfeld_coefficient_mJ_per_K2_per_mol_of_atoms": 1.2, "density_g_per_cm3": 9.28, "volume_Å3_per_atom": 12.16, "magnetic_order": "ferromagnetic", "kind_of_order_is_decided_in_this_method": false, "net_moment_μB_per_formula_unit": 1.35, "formation_energy_with_spin_orbit_eV_per_atom": -0.196, "band_gap_with_spin_orbit_eV": 0.0, "states_at_fermi_level_with_spin_orbit_per_eV_per_atom": 0.5, "dimensions_of_bonding": 3, "is_polar": false, "nearest_neighbours_Å": {"Ni–Al": 2.48, "Ni–Ni": 2.48, "Ni–Sn": 2.59}, "neighbours": {"Ni1": "8 Ni at 2.48 Å and 4 Al at 2.59 Å [cuboctahedron]", "Ni2, Ni3 and Ni5": "4 Sn at 2.59 to 2.61 Å and 8 Ni at 2.59 to 2.63 Å [cuboctahedron]", "Ni4": "8 Ni (2 at 2.48, 4 at 2.59 and 2 at 2.63 Å), 2 Al at 2.48 Å and 2 Sn at 2.62 Å [cuboctahedron]", "Al": "12 Ni (8 at 2.48 and 4 at 2.59 Å) [cuboctahedron]", "Sn1 and Sn2": "12 Ni at 2.59 to 2.62 Å [cuboctahedron]"}, "shortest_distances_of_other_pairs_Å": {"Al–Sn": 3.54, "Al–Al": 3.66, "Sn–Sn": 3.66}, "lowest_mixture_of_other_formulas": [{"formula": "Ni3Sn2", "space_group": "Pnma", "share_of_atoms": 0.469, "formation_energy_eV_per_atom": -0.215, "structure_is_from": "the Materials Project"}, {"formula": "Ni", "share_of_atoms": 0.281}, {"formula": "Ni3Al", "space_group": "Pm-3m", "share_of_atoms": 0.25, "formation_energy_eV_per_atom": -0.424, "structure_is_from": "the Materials Project"}], "energy_above_that_mixture_meV_per_atom": 10}, "notes_on_the_results": {"notes": ["The relaxed crystal is itself among the listed phases, one from Alexandria.", "The magnetic order is undecided, since the lowest states are too close to rank with confidence. DFT often gives a metal weak moments that the real one lacks, so this one's may not be real."]}, "run_times": {"relaxation_and_ground_state": ["The learned potential PET-OMat, first guess at the structure, which DFT may not use (16 atoms): 9 s on 4 vCPUs (AMD EPYC).", "r²SCAN single point, 6 runs (16 atoms): from 16 s (256 k-points, light settings) to 68 s (256 k-points, spin-polarised, light settings) on 4 vCPUs (AMD EPYC), summing to 4.2 min.", "r²SCAN single point, 11 runs (spin-polarised): from 21 s (16 atoms, 256 k-points, light settings) to 1.9 min (32 atoms, 648 k-points) on 16 vCPUs (AMD EPYC), summing to 10 min.", "r²SCAN relaxation (16 atoms, 196 k-points, spin-polarised, 5 steps): 22 s on 16 vCPUs (AMD EPYC).", "r²SCAN single point, 2 runs (32 atoms, 128 k-points, spin-polarised, light settings): 2.8 to 4.9 min each on 16 vCPUs (AMD EPYC).", "r²SCAN single point with band energies (16 atoms, 1,296 k-points, bands at 130 k-points, spin-polarised): 59 s on 16 vCPUs (AMD EPYC).", "r²SCAN single point with density of states (16 atoms, 98 k-points, 784-point k-mesh for the density of states, spin-polarised): 22 s on 16 vCPUs (AMD EPYC).", "r²SCAN+SOC single point with density of states (16 atoms, 98 k-points, 784-point k-mesh for the density of states): 72 s on 16 vCPUs (AMD EPYC).", "Together these used 5.8 vCPU-hours."]}}